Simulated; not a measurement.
{"series": "Ions by the loss of F from CFBr2X, in the gas", "what_changes": "the ligand X", "about": "These values are gathered from the members' own records, and the series may have further members that aren't given here. A pair of members is compared in the methods that have both. The methods disagree on it if two put it in opposite orders, each by more than any stated margin, and it's otherwise too close to tell if one is within that margin. Signs are counted likewise. A percentage is null where the mean size is within the margin. Agreement between methods doesn't show that they're right.", "quantities": [{"quantity": "the threshold at 0 K of dissociative attachment, with the electron on what is lost, in eV", "methods_and_checks": ["A threshold is the least energy that an electron has to bring for the parts at rest, with no barrier or resonance calculated, and a negative one means that the step gives out energy. Single points in PySCF, in a triple-zeta basis with diffuse functions (quadruple zeta for CCSD(T)), on ωB97X-D3(BJ) structures, with a shared spin–orbit shift and, unless the value is vertical, zero-point energy. A member may never have been made. Each ion has the lowest form that any start reached. Other isomers weren't searched for, and may lie lower. Thresholds of attachment aren't checked against measurements."], "members": [{"member": "e⁻ + CHFBr2 → CHBr2 + F⁻ (X = H)", "ωB97M-V": 1.3, "PBE0-D3(BJ)": 1.25, "r²SCAN-D4": 1.19, "B2GP-PLYP-D3(BJ)": 1.15, "CCSD(T)": 1.22}, {"member": "e⁻ + CFClBr2 → CClBr2 + F⁻ (X = Cl)", "ωB97M-V": 1.17, "PBE0-D3(BJ)": 1.07, "r²SCAN-D4": 1.04, "B2GP-PLYP-D3(BJ)": 0.99, "CCSD(T)": 1.09}, {"member": "e⁻ + CFBr2I → CBr2I + F⁻ (X = I)", "ωB97M-V": 1.09, "PBE0-D3(BJ)": 0.99, "r²SCAN-D4": 0.97, "B2GP-PLYP-D3(BJ)": 0.91, "CCSD(T)": 0.98}], "agreement": {"margin": 0.05, "all methods": {"on_each_member's_sign": {"agree": 3, "disagree": 0}, "on_each_pair's_order": {"agree": 3, "disagree": 0}}, "PBE0-D3(BJ) against ωB97M-V": {"on_each_member's_sign": {"agree": 3, "disagree": 0}, "on_each_pair's_order": {"agree": 3, "disagree": 0}, "mean_difference": -0.0833, "mean_absolute_difference_as_percent_of_the_mean_size": 7.0, "mean_absolute_difference_in_changes_between_members_as_percent_of_their_mean_size": 23.8}, "r²SCAN-D4 against ωB97M-V": {"on_each_member's_sign": {"agree": 3, "disagree": 0}, "on_each_pair's_order": {"agree": 3, "disagree": 0}, "mean_difference": -0.12, "mean_absolute_difference_as_percent_of_the_mean_size": 10.1, "mean_absolute_difference_in_changes_between_members_as_percent_of_their_mean_size": 9.5}, "B2GP-PLYP-D3(BJ) against ωB97M-V": {"on_each_member's_sign": {"agree": 3, "disagree": 0}, "on_each_pair's_order": {"agree": 3, "disagree": 0}, "mean_difference": -0.17, "mean_absolute_difference_as_percent_of_the_mean_size": 14.3, "mean_absolute_difference_in_changes_between_members_as_percent_of_their_mean_size": 14.3}, "CCSD(T) against ωB97M-V": {"on_each_member's_sign": {"agree": 3, "disagree": 0}, "on_each_pair's_order": {"agree": 3, "disagree": 0}, "mean_difference": -0.09, "mean_absolute_difference_as_percent_of_the_mean_size": 7.6, "mean_absolute_difference_in_changes_between_members_as_percent_of_their_mean_size": 14.3}}}, {"quantity": "the threshold at 0 K of dissociative ionisation, in eV", "methods_and_checks": ["A threshold is the least energy that an electron has to bring for the parts at rest, with no barrier or resonance calculated, and a negative one means that the step gives out energy. Single points in PySCF, in a triple-zeta basis with diffuse functions (quadruple zeta for CCSD(T)), on ωB97X-D3(BJ) structures, with a shared spin–orbit shift and, unless the value is vertical, zero-point energy. A member may never have been made. Each ion has the lowest form that any start reached. Other isomers weren't searched for, and may lie lower. The check that follows covers only the members that are marked as within it. On 16 measured thresholds of dissociative ionisation (of halomethanes, three hydrides and three carbonyls), ωB97M-V is off by a mean of 0.25 eV (2.1%), which passes the limit of 3% that was set beforehand, as do its trends."], "members": [{"member": "e⁻ + CHFBr2 → CHBr2⁺ + F + 2 e⁻ (X = H)", "note": "It's within the check.", "ωB97M-V": 12.68, "PBE0-D3(BJ)": 12.59, "r²SCAN-D4": 12.59, "B2GP-PLYP-D3(BJ)": 12.53, "CCSD(T)": 12.64}, {"member": "e⁻ + CFClBr2 → CClBr2⁺ + F + 2 e⁻ (X = Cl)", "note": "It's within the check.", "ωB97M-V": 12.35, "PBE0-D3(BJ)": 12.19, "r²SCAN-D4": 12.19, "B2GP-PLYP-D3(BJ)": 12.16, "CCSD(T)": 12.33}, {"member": "e⁻ + CFBr2I → CBr2I⁺ + F + 2 e⁻ (X = I)", "note": "It's within the check.", "ωB97M-V": 12.11, "PBE0-D3(BJ)": 11.91, "r²SCAN-D4": 11.91, "B2GP-PLYP-D3(BJ)": 11.85, "CCSD(T)": 12.01}], "agreement": {"margin": 0.05, "all methods": {"on_each_member's_sign": {"agree": 3, "disagree": 0}, "on_each_pair's_order": {"agree": 3, "disagree": 0}}, "PBE0-D3(BJ) against ωB97M-V": {"on_each_member's_sign": {"agree": 3, "disagree": 0}, "on_each_pair's_order": {"agree": 3, "disagree": 0}, "mean_difference": -0.15, "mean_absolute_difference_as_percent_of_the_mean_size": 1.2, "mean_absolute_difference_in_changes_between_members_as_percent_of_their_mean_size": 19.3}, "r²SCAN-D4 against ωB97M-V": {"on_each_member's_sign": {"agree": 3, "disagree": 0}, "on_each_pair's_order": {"agree": 3, "disagree": 0}, "mean_difference": -0.15, "mean_absolute_difference_as_percent_of_the_mean_size": 1.2, "mean_absolute_difference_in_changes_between_members_as_percent_of_their_mean_size": 19.3}, "B2GP-PLYP-D3(BJ) against ωB97M-V": {"on_each_member's_sign": {"agree": 3, "disagree": 0}, "on_each_pair's_order": {"agree": 3, "disagree": 0}, "mean_difference": -0.2, "mean_absolute_difference_as_percent_of_the_mean_size": 1.6, "mean_absolute_difference_in_changes_between_members_as_percent_of_their_mean_size": 19.3}, "CCSD(T) against ωB97M-V": {"on_each_member's_sign": {"agree": 3, "disagree": 0}, "on_each_pair's_order": {"agree": 3, "disagree": 0}, "mean_difference": -0.0533, "mean_absolute_difference_as_percent_of_the_mean_size": 0.4, "mean_absolute_difference_in_changes_between_members_as_percent_of_their_mean_size": 14.0}}}, {"quantity": "the threshold at 0 K of dissociative attachment, with the electron on what remains, in eV", "methods_and_checks": ["A threshold is the least energy that an electron has to bring for the parts at rest, with no barrier or resonance calculated, and a negative one means that the step gives out energy. Single points in PySCF, in a triple-zeta basis with diffuse functions (quadruple zeta for CCSD(T)), on ωB97X-D3(BJ) structures, with a shared spin–orbit shift and, unless the value is vertical, zero-point energy. A member may never have been made. Each ion has the lowest form that any start reached. Other isomers weren't searched for, and may lie lower. Thresholds of attachment aren't checked against measurements."], "members": [{"member": "e⁻ + CHFBr2 → CHBr2⁻ + F (X = H)", "ωB97M-V": 2.94, "PBE0-D3(BJ)": 2.94, "r²SCAN-D4": 2.92, "B2GP-PLYP-D3(BJ)": 2.89, "CCSD(T)": 2.83}, {"member": "e⁻ + CFClBr2 → CClBr2⁻ + F (X = Cl)", "ωB97M-V": 2.31, "PBE0-D3(BJ)": 2.23, "r²SCAN-D4": 2.17, "B2GP-PLYP-D3(BJ)": 2.18, "CCSD(T)": 2.14}, {"member": "e⁻ + CFBr2I → CBr2I⁻ + F (X = I)", "ωB97M-V": 2.11, "PBE0-D3(BJ)": 1.99, "r²SCAN-D4": 1.93, "B2GP-PLYP-D3(BJ)": 1.96, "CCSD(T)": 1.91}], "agreement": {"margin": 0.05, "all methods": {"on_each_member's_sign": {"agree": 3, "disagree": 0}, "on_each_pair's_order": {"agree": 3, "disagree": 0}}, "PBE0-D3(BJ) against ωB97M-V": {"on_each_member's_sign": {"agree": 3, "disagree": 0}, "on_each_pair's_order": {"agree": 3, "disagree": 0}, "mean_difference": -0.0667, "mean_absolute_difference_as_percent_of_the_mean_size": 2.7, "mean_absolute_difference_in_changes_between_members_as_percent_of_their_mean_size": 14.5}, "r²SCAN-D4 against ωB97M-V": {"on_each_member's_sign": {"agree": 3, "disagree": 0}, "on_each_pair's_order": {"agree": 3, "disagree": 0}, "mean_difference": -0.113, "mean_absolute_difference_as_percent_of_the_mean_size": 4.6, "mean_absolute_difference_in_changes_between_members_as_percent_of_their_mean_size": 19.3}, "B2GP-PLYP-D3(BJ) against ωB97M-V": {"on_each_member's_sign": {"agree": 3, "disagree": 0}, "on_each_pair's_order": {"agree": 3, "disagree": 0}, "mean_difference": -0.11, "mean_absolute_difference_as_percent_of_the_mean_size": 4.5, "mean_absolute_difference_in_changes_between_members_as_percent_of_their_mean_size": 12.0}, "CCSD(T) against ωB97M-V": {"on_each_member's_sign": {"agree": 3, "disagree": 0}, "on_each_pair's_order": {"agree": 3, "disagree": 0}, "mean_difference": -0.16, "mean_absolute_difference_as_percent_of_the_mean_size": 6.5, "mean_absolute_difference_in_changes_between_members_as_percent_of_their_mean_size": 10.8}}}]}